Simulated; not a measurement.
{"formula": "KGe", "space_group": "I4_1/acd", "property": "effective masses", "method": {"name": "r²SCAN without spin–orbit coupling or phonons, as the bare bands' conductivity masses, averaged over each edge's carriers at 300 K", "program": "The DFT code and BoltzTraP2 26.3.1", "known_error": "In our tests against HSE06 with spin–orbit coupling, r²SCAN's mean masses were 8% off for the electrons of 12 semiconductors and 13% off for the holes of nine, which were mostly too light."}, "notes": ["A carrier's mass is the harmonic mean over directions.", "The distance to the next band is the least at one k-point, among the states within 0.1 eV of the edge.", "A density-of-states mass gives the effective density of states at 300 K, and can lie under the conductivity mass where a band isn't parabolic.", "Coordinates of k are in the reciprocal axes of the conventional cell.", "The remaining notes are on the crystal's structure and ground state.", "A real form can lie above another if it is made at high pressure or temperature. DFT can also misrank two forms, as r²SCAN puts rutile above anatase, and hcp Co above bcc.", "The gap in r²SCAN is typically 20 to 30% too narrow, by our tests."], "caution": "The crystal's structure or ground state is in some doubt; see the notes after the results.", "values": {"electron_mass_mₑ": 0.38, "electron_masses_by_direction_mₑ": {"in the ab plane": 0.36, "along c": 0.43}, "electron_density_of_states_mass_mₑ": 0.91, "effective_density_of_conduction_states_at_300_K_per_cm3": 2.2e+19, "conduction_bottom_at": "near k = (0.48, 0.48, 0)", "distance_to_the_next_conduction_band_eV": 0.0, "hole_mass_mₑ": 0.92, "hole_masses_by_direction_mₑ": {"in the ab plane": 0.9, "along c": 0.95}, "hole_density_of_states_mass_mₑ": 0.78, "effective_density_of_valence_states_at_300_K_per_cm3": 1.7e+19, "valence_top_at": "Γ", "distance_to_the_next_valence_band_eV": 0.18}, "structure": {"origin_choice": 2, "cell": {"a": 10.717, "c": 17.425}, "sites": [["K", "16e", 0.1404, 0, 0.25], ["K", "16f", 0.1222, 0.3722, 0.125], ["Ge", "32g", 0.0627, 0.1474, 0.4268]], "relaxed_in": "r²SCAN", "starting_structure": "a calculated one from the Materials Project"}, "ground_state": {"method": "r²SCAN", "program": "dft", "energy_above_hull_meV_per_atom": 10, "magnetic_order": "none"}, "notes_on_the_results": {"notes": ["The remaining notes are on the crystal's structure and ground state.", "The crystal lies 10 meV per atom above another structure of this formula, a measured one (COD 8102917) in space group P-43n."]}, "run_times": {"this_property": ["r²SCAN single point with band energies, 6 runs (32 atoms, 16 k-points): from 15 s (bands at 12 k-points) to 2.5 min (bands at 243 k-points) on 16 vCPUs, summing to 10 min.", "r²SCAN single point with band energies (32 atoms, 16 k-points, bands at 1 k-point): 29 s on 4 vCPUs (Intel Xeon).", "BoltzTraP2, band interpolation and Boltzmann transport (32 atoms, 10 bands, 437 irreducible k-points): 5 s on 4 vCPUs (AMD EPYC).", "Together these used 2.8 vCPU-hours."]}}